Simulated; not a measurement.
{"formula": "CoIn3", "space_group": "Pnma", "property": "plasma frequency and Fermi velocity", "method": {"name": "r²SCAN", "program": "The DFT code and BoltzTraP2 26.3.1", "known_error": "In our tests on 28 metals, its plasma frequencies missed the measured ones by 13% in the median and were mostly too high, most of all in the magnets Fe and FeSn, at 1.7 and 2.6 times the measured."}, "notes": ["BoltzTraP2 interpolated the bands from 295 irreducible k-points. The sums over the Fermi surface are at 300 K, without spin–orbit coupling. The plasma frequency is Drude's, unscreened. All electrons are taken to have one mean free path λ, which isn't calculated. Correlations that make electrons heavier are left out.", "These are the figures of the magnetic order that is given, and can change much with that order.", "The remaining notes are on the crystal's structure and ground state.", "r²SCAN puts the magnetic metals Cr, Fe and Co too low in energy beside many of their compounds, so one that has been made can seem unstable, most of all where that element is among its competing phases.", "r²SCAN can give a metal moments that are too large, or that the real one lacks, and can choose the wrong order."], "caution": "The crystal's structure or ground state is in some doubt; see the notes after the results.", "structure": {"cell": {"a": 7.222, "b": 8.128, "c": 5.392}, "sites": [["Co", "4c", 0.1372, 0.25, 0.0623], ["In", "4c", 0.4917, 0.25, 0.9062], ["In", "8d", 0.17, 0.5539, 0.8634]], "relaxed_in": "r²SCAN", "starting_structure": "a calculated one from the Alexandria database"}, "values": {"plasma_frequency_eV": 2.67, "rms_fermi_velocity_1e5_m_per_s": 3.57, "resistivity_times_mean_free_path_1e-16_ohm_m2": 27.4, "lowest_plasma_frequency_eV": 2.62, "highest_plasma_frequency_eV": 2.74, "resistivity_times_mean_free_path_along_best_axis_1e-16_ohm_m2": 26.7, "resistivity_times_mean_free_path_along_worst_axis_1e-16_ohm_m2": 28.6}, "ground_state": {"method": "r²SCAN", "program": "dft", "energy_above_hull_meV_per_atom": 65, "magnetic_order": "antiferromagnetic"}, "notes_on_the_results": {"notes": ["The plasma frequency is 2.74 eV along b, 2.64 along a and 2.62 along c, with a root mean square of 2.67. On their own k-mesh, these sums have 0.42 states per eV and atom at the Fermi level.", "The resistivity times λ is 26.7 × 10⁻¹⁶ Ω m² along b, 27.0 along a and 28.6 along c, with a harmonic mean of 27.4.", "The remaining notes are on the crystal's structure and ground state.", "The crystal lies 65 meV per atom above another structure of this formula, a measured one (COD 1536086) in space group P4_2/mnm."]}, "run_times": {"this_property": ["r²SCAN single point with band energies, 5 runs (16 atoms, 280 k-points, spin-polarised): from 1.9 min (bands at 54 k-points) to 4.5 min (bands at 320 k-points) on 16 vCPUs (Intel Xeon), summing to 16 min.", "BoltzTraP2, band interpolation and Boltzmann transport, 3 runs (16 atoms, 14 bands): from 3 s (54 irreducible k-points) to 4 s (295 irreducible k-points) on 4 vCPUs (AMD EPYC), summing to 11 s.", "Together these used 4.2 vCPU-hours."]}}